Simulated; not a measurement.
{"property": "core-level binding energies and their shifts (XPS)", "surface": "hydroxylated monoclinic HfO₂(-111), with 2.3 terminal OH and 2.3 bridging OH per nm²", "species": "What this step leaves on the surface.", "step": "Co-reactant's ligand exchange, on hydroxylated monoclinic HfO₂(-111), with 2.3 terminal OH and 2.3 bridging OH per nm²: first MoCl₅ binds at O–H and loses Cl as HCl; and in this step H₂O replaces the grafted group's Cl with OH, releasing HCl", "equation": "O–MoCl₄* + H₂O → O–MoCl₃(OH)* + HCl", "notation": "A star marks what is bound to the surface. The atoms before a grafted atom count the surface's hydrogens that its ligands have taken, and it may be bonded to more.", "molecules": ["MoCl₅, molybdenum pentachloride", "H₂O, water", "HCl, hydrogen chloride"], "structure_from": "r²SCAN+rVV10 in our DFT code relaxed it, after a search with a learned potential. In that functional the step's energy is -0.14 eV, where a negative one is downhill. That doesn't show that the step occurs, and the product may have lower forms.", "series": ["Core levels after a step on several surfaces: first MoCl₅ binds at X–H and loses Cl as HCl; and in this step H₂O replaces the grafted group's Cl with OH, releasing HCl, changing the surface", "Core levels after a step on hydroxylated monoclinic HfO₂(-111), with 2.3 terminal OH and 2.3 bridging OH per nm²: first MCl₅ binds at O–H and loses Cl as HCl; and in this step H₂O replaces the grafted group's Cl with OH, releasing HCl, changing the central atom M", "Core levels after a step on hydroxylated monoclinic HfO₂(-111), with 2.3 terminal OH and 2.3 bridging OH per nm²: first a precursor of Mo binds at O–H and loses Cl as HCl; and in this step H₂O replaces the grafted group's Cl with OH, releasing HCl, changing the rest of the precursor"], "slab": "The slab was cut from the bulk crystal, with 3 trilayers, of which the lowest is held. Water was split on it, at places that were sought with the learned potential PET-MAD and ranked in r²SCAN+rVV10. Its back has the same ending, which is held too. Here its cell has 79 O, 36 Hf, 12 H, Mo and 3 Cl in all, on 1.31 nm², which makes 0.76 of the added species per nm². A terminal OH can lean over to bridge two Hf at almost no change of energy, so an adsorbate can move it. On the like face of ZrO₂ every OH is bridging.", "definition": "A binding energy is the energy that takes one electron out of that atom's core shell, with the other electrons relaxed and the nuclei held, as in the main line of an X-ray photoelectron spectrum (XPS). It counts from the clean face's vacuum level, with the substrate's own lines held where they are on the clean face, as spectra are aligned in practice. A measured spectrum counts from the sample's Fermi level, and so lies several eV lower, so it's the distances between the lines here, the substrate's included, that compare with one. A shift is this line less the other, so that a positive one is a higher binding energy. Its initial-state part is the change in the depth of the shell's Kohn–Sham level without a hole, and its final-state part is the rest, which is negative where the hole is better screened. Satellites, multiplets and vibrations are left out.", "method": "Plane-wave PAW DFT in VASP 6.6.1, in r²SCAN, HSE06 and PBEsol, all on that one structure, with a cutoff of 450 eV, real-space projectors, Gaussian smearing of 0.05 eV, the Γ point, and the Coulomb kernel cut off across the vacuum. The PAW files are O, Hf_sv_GW, H, Mo_sv and Cl_GW. Each energy is the difference of two self-consistent total energies, with and without the hole (ΔSCF). The hole is spherical and has no spin, and the rest of the core is frozen. The runs are spin-polarised, with the total moment held at 1 μB. The electron leaves the slab. Our own classical correction turns the thin slab, with a hole in every cell, into a thick solid with one hole. It treats the hole as a charge in a layered dielectric (after Komsa and Pasquarello, Phys. Rev. Lett. 110, 095505, 2013), whose permittivity is the slab's own answer to a field in r²SCAN. With a hole the bands' fillings are held, with few or no empty bands, so VASP's warnings of too few bands and of their order are expected. The energy is minimised until a step gains under 3 meV, or for at most 21 steps (twice, if those still gain over 30), in PBEsol from the ground state's orbitals, and then in each other functional from the last one's. That aims at the state which grows out of the ground state, though where the hole pulls an empty level down, electrons can drift into it. Charges are Bader's, from critic2, and count the hole's own. They're only a rough guide to a shift, since a hole makes its atom's basin swell, and the border between two atoms of one element moves easily. So a species' gain of Bader electrons overstates what the hole draws from the slab, most of all where its atom is bonded to the surface. A bond here is a distance within about 0.4 Å of the sum of two covalent radii.", "scale": "", "known_errors": "Our lab check was on OH, water and small molecules on oxides, half of them on TiO₂. r²SCAN missed 14 measured shifts between two lines of one element in one sample by 0.30 eV on average, or 11% of their mean size (HSE06 by 0.31 eV and PBEsol by 0.29 eV), and by 1.1 at most, and had the right sign in 14 of the 14 of 0.2 eV or more. It missed 4 distances between lines of unlike elements by 0.34 eV on average, or 0.16% (HSE06 by 0.26 eV and PBEsol by 0.53 eV), and by 0.5 at most. That met our own marks. It had no case like this one, with such a species on this sort of substrate, so these values' errors may be larger. A transition metal's own line in a compound is less sure: r²SCAN missed 6 measured shifts of Ti, Cr, Fe and Co between gases by 0.45 eV on average, or 18% (HSE06 by 0.30 eV). The scale of Mo and Hf is set in a metallic crystal, and carries over to other materials less well. On such scales r²SCAN's binding energies of gases were off from measurements by -0.1 to +0.1 eV for Sn, -1.2 to -0.3 eV for Ti, -1.1 to -0.3 eV for Cr, +0.3 to +0.4 eV for Fe and +0.2 to +0.9 eV for Co (at most 0.3%), and no other element was tested. A distance between such a line and another element's has that error too, and shifts between like compounds should be surer. On the molecules by which we chose the PAW files, r²SCAN's shifts differed on average from those of all-electron PySCF, whose whole core relaxes, by 0.17 eV for Mo (3%; 4 molecules; 0.04 eV in the final-state part alone), 0.09 eV for Cl (3%; 7 molecules; 0.03 eV in the final-state part alone), 0.03 eV for O (2%; 8 molecules; 0.05 eV in the final-state part alone) and 0.04 eV for Hf (2%; 3 molecules; 0.25 eV in the final-state part alone). In tests on a few insulators and semiconductors, a line moved by 0.03 eV on average and 0.16 at most with the holes twice as far apart, at the same coverage (21 holes, in PBEsol); by 0.03 eV on average and 0.10 at most with a thicker slab (9 holes, in PBEsol); by 0.01 eV on average and 0.08 at most with a finer k-mesh (15 holes, in PBEsol); by 0.03 eV on average and 0.13 at most with a cutoff of 600 eV and exact projectors (9 holes, in r²SCAN). Between our thin slabs of one compound, the distance of the substrate's own lines from each other varies by up to about 0.4 eV (0.7 in SrTiO₃). No shift of a surface species from a free molecule was checked against measurements, and such a one also has the error of the face's vacuum level. The lines are for this coverage, and include the field of the species in the other cells. In three PBEsol tests outside metals, a quarter of the coverage moved a line by 0.14 to 0.37 eV, or 14 to 27% of the species' change to the vacuum level. A line also depends on its structure: bonds 0.02 Å shorter moved one molecule's Hf 4f by 0.22 eV.", "not_calculated": "The lines of 2 further sorts of atom in or beside the species.", "substrate": {"about": "Its own lines are of a hole on one atom near the clean slab's middle, which is only 5 Å under its outermost atoms, moved by their initial-state shifts to the mean of that element's atoms there.", "binding_energy_eV": {"Hf 4f7/2": {"r²SCAN": 21.33, "HSE06": 21.31, "PBEsol": 20.97}, "O 1s": {"r²SCAN": 535.2, "HSE06": 535.2, "PBEsol": 535.35}}, "standard_deviation_of_those_atoms'_levels_in_r²SCAN_eV": {"Hf": 0.05, "O": 0.21}, "electronic_permittivity_in_the_slab's_middle_in_r²SCAN": 4.5, "change_of_the_vacuum_level_from_the_clean_face's_in_r²SCAN_eV": 0.36}, "lines": [{"line": "Mo 3d5/2", "atom": "Mo1", "which_is": "Mo in Cl3HMoO, bonded to O and 3 Cl, and to 2 O of the surface", "atoms_like_it_with_itself": 1, "bond_lengths_ang": {"O": [2.15], "Cl": [2.31, 2.37, 2.51], "surface O": [1.69, 2.05]}, "height_over_the_clean_face's_outermost_heavy_atom_ang": 0.9, "doubt": "The atom has a moment, so its measured line is split by the hole's spin, and this is only about the mean of those parts. The functionals differ by over 1 eV, which is far more than usual.", "binding_energy_eV": {"r²SCAN": 237.0, "HSE06": 237.73, "PBEsol": 236.46}, "shifts": [{"from": "free Mo(CO)6's Mo bonded to 6 C", "eV": {"r²SCAN": 2.15, "HSE06": 2.88, "PBEsol": 1.67}, "initial-state_part_in_r²SCAN_eV": 2.94, "final-state_part_in_r²SCAN_eV": -0.79}], "in_r²SCAN": {"bader_charge_without_and_with_the_hole_e": [2.31, 2.05], "species'_gain_of_bader_electrons_with_the_hole": 0.63, "moment_without_and_with_the_hole_muB": [0.85, 0.72], "correction_for_the_hole's_images_already_included_eV": 2.66}}, {"line": "Cl 2p3/2", "atom": "Cl2", "which_is": "Cl in Cl3HMoO, bonded to Mo, and to Hf of the surface", "atoms_like_it_with_itself": 2, "bond_lengths_ang": {"Mo": [2.51], "surface Hf": [2.77]}, "height_over_the_clean_face's_outermost_heavy_atom_ang": 0.5, "binding_energy_eV": {"r²SCAN": 204.05, "HSE06": 204.1, "PBEsol": 204.04}, "shifts": [{"from": "free HCl's Cl bonded to H", "eV": {"r²SCAN": -3.34, "HSE06": -3.29, "PBEsol": -3.35}, "initial-state_part_in_r²SCAN_eV": -0.47, "final-state_part_in_r²SCAN_eV": -2.87}], "in_r²SCAN": {"bader_charge_without_and_with_the_hole_e": [-0.66, 0.01], "species'_gain_of_bader_electrons_with_the_hole": 0.2, "range_of_the_like_atoms'_initial-state_shifts_from_this_one_eV": [0.0, 0.2], "correction_for_the_hole's_images_already_included_eV": 2.6}}, {"line": "O 1s", "atom": "O3", "which_is": "O in Cl3HMoO, bonded to H and Mo, and to Hf of the surface", "atoms_like_it_with_itself": 1, "bond_lengths_ang": {"H": [0.96], "Mo": [2.15], "surface Hf": [2.14]}, "height_over_the_clean_face's_outermost_heavy_atom_ang": 0.6, "binding_energy_eV": {"r²SCAN": 536.85, "HSE06": 536.88, "PBEsol": 536.87}, "shifts": [{"from": "the substrate's own line", "eV": {"r²SCAN": 1.65, "HSE06": 1.69, "PBEsol": 1.52}, "initial-state_part_in_r²SCAN_eV": 0.72, "final-state_part_in_r²SCAN_eV": 0.93}, {"from": "free H2O's O bonded to 2 H", "eV": {"r²SCAN": -3.05, "HSE06": -3.02, "PBEsol": -3.03}, "initial-state_part_in_r²SCAN_eV": 0.36, "final-state_part_in_r²SCAN_eV": -3.41}], "in_r²SCAN": {"bader_charge_without_and_with_the_hole_e": [-1.26, null], "species'_gain_of_bader_electrons_with_the_hole": 0.3, "correction_for_the_hole's_images_already_included_eV": 2.6}}, {"line": "Cl 2p3/2", "atom": "Cl4", "which_is": "Cl in Cl3HMoO, bonded to Mo", "atoms_like_it_with_itself": 1, "bond_lengths_ang": {"Mo": [2.31]}, "height_over_the_clean_face's_outermost_heavy_atom_ang": 3.1, "binding_energy_eV": {"r²SCAN": 203.67, "HSE06": 203.74, "PBEsol": 203.69}, "shifts": [{"from": "free HCl's Cl bonded to H", "eV": {"r²SCAN": -3.72, "HSE06": -3.65, "PBEsol": -3.7}, "initial-state_part_in_r²SCAN_eV": -0.94, "final-state_part_in_r²SCAN_eV": -2.78}], "in_r²SCAN": {"bader_charge_without_and_with_the_hole_e": [-0.53, 0.1], "species'_gain_of_bader_electrons_with_the_hole": 0.31, "correction_for_the_hole's_images_already_included_eV": 2.89}}, {"line": "Hf 4f7/2", "atom": "Hf5", "which_is": "surface Hf bonded to 6 O, and to Cl of the species", "atoms_like_it_with_itself": 2, "bond_lengths_ang": {"O": [2.0, 2.05, 2.06, 2.13, 2.25, 2.3], "species Cl": [2.89]}, "height_over_the_clean_face's_outermost_heavy_atom_ang": -1.9, "binding_energy_eV": {"r²SCAN": 21.43, "HSE06": 21.44, "PBEsol": 21.05}, "shifts": [{"from": "the substrate's own line", "eV": {"r²SCAN": 0.1, "HSE06": 0.13, "PBEsol": 0.08}, "initial-state_part_in_r²SCAN_eV": 0.08, "final-state_part_in_r²SCAN_eV": 0.02}], "in_r²SCAN": {"bader_charge_without_and_with_the_hole_e": [2.62, 2.75], "range_of_the_like_atoms'_initial-state_shifts_from_this_one_eV": [0.0, 0.16], "correction_for_the_hole's_images_already_included_eV": 2.37}}, {"line": "O 1s", "atom": "O6", "which_is": "surface O bonded to 3 Hf, and to Mo of the species", "atoms_like_it_with_itself": 1, "bond_lengths_ang": {"Hf": [2.24, 2.25, 2.43], "species Mo": [2.05]}, "height_over_the_clean_face's_outermost_heavy_atom_ang": -1.1, "binding_energy_eV": {"r²SCAN": 535.79, "HSE06": 535.83, "PBEsol": 535.88}, "shifts": [{"from": "the substrate's own line", "eV": {"r²SCAN": 0.58, "HSE06": 0.63, "PBEsol": 0.54}, "initial-state_part_in_r²SCAN_eV": 0.73, "final-state_part_in_r²SCAN_eV": -0.15}], "in_r²SCAN": {"bader_charge_without_and_with_the_hole_e": [-1.29, -0.82], "correction_for_the_hole's_images_already_included_eV": 2.5}}, {"line": "Hf 4f7/2", "atom": "Hf7", "which_is": "surface Hf bonded to 6 O, and to O of the species", "atoms_like_it_with_itself": 1, "bond_lengths_ang": {"O": [2.05, 2.07, 2.14, 2.17, 2.17, 2.43], "species O": [2.14]}, "height_over_the_clean_face's_outermost_heavy_atom_ang": -1.5, "binding_energy_eV": {"r²SCAN": 21.63, "HSE06": 21.64, "PBEsol": 21.25}, "shifts": [{"from": "the substrate's own line", "eV": {"r²SCAN": 0.3, "HSE06": 0.33, "PBEsol": 0.28}, "initial-state_part_in_r²SCAN_eV": 0.18, "final-state_part_in_r²SCAN_eV": 0.12}], "in_r²SCAN": {"bader_charge_without_and_with_the_hole_e": [2.67, 2.82], "correction_for_the_hole's_images_already_included_eV": 2.39}}, {"line": "O 1s", "atom": "O8", "which_is": "surface O bonded to Mo of the species", "atoms_like_it_with_itself": 1, "bond_lengths_ang": {"species Mo": [1.69]}, "hydrogen_bonds": ["accepted from O, 1.87 Å from the H"], "height_over_the_clean_face's_outermost_heavy_atom_ang": 0.9, "binding_energy_eV": {"r²SCAN": 536.46, "HSE06": 536.54, "PBEsol": 536.48}, "shifts": [{"from": "the substrate's own line", "eV": {"r²SCAN": 1.25, "HSE06": 1.35, "PBEsol": 1.13}, "initial-state_part_in_r²SCAN_eV": 1.64, "final-state_part_in_r²SCAN_eV": -0.39}], "in_r²SCAN": {"bader_charge_without_and_with_the_hole_e": [-0.82, -0.56], "correction_for_the_hole's_images_already_included_eV": 2.66}}], "agreement_of_the_functionals": {"shifts_whose_sign_they_agree_on": 8, "shifts_whose_sign_they_disagree_on": 0, "other_shifts_within_0.1_eV_of_zero_in_one_or_more": 1, "their_mean_span": "0.22 eV, or 12% of the shifts' mean size"}, "clean_face's_top_atoms'_binding_energies_in_r²SCAN_eV": ["O bonded to H and Hf, 0.0 Å deep: 535.96", "Hf bonded to 7 O, 1.9 Å deep: 21.28", "Hf bonded to 7 O, 2.2 Å deep: 21.59", "O bonded to H and 2 Hf, 0.6 Å deep: 536.22", "O bonded to 3 Hf, 1.3 Å deep: 534.75", "O bonded to 3 Hf, 1.2 Å deep: 535.15", "Hf bonded to 6 O, 1.9 Å deep: 21.52", "O bonded to 4 Hf, 2.8 Å deep: 535.51", "O bonded to 3 Hf, 2.0 Å deep: 534.75", "O bonded to 3 Hf, 1.7 Å deep: 535.11", "O bonded to 3 Hf, 3.2 Å deep: 535.19"], "structure": {"about": "In Å, with z along the outward normal. The atoms with lines are numbered, and the rest of the species and the slab's nearest atoms follow.", "cell_ang": [[11.87, 0.0, 0.0], [-4.945, 11.033, 0.0], [0.0, 0.0, 24.0]], "atoms": ["Mo1 0.00 0.00 0.00", "Cl2 -1.81 1.69 -0.44", "O3 1.08 1.84 -0.33", "Cl4 0.26 0.52 2.24", "Hf5 0.99 -1.93 -2.75", "O6 0.35 0.09 -2.01", "Hf7 1.51 2.19 -2.39", "O8 -1.27 -1.11 -0.03", "Cl 1.79 -1.55 -0.01", "H 0.81 2.57 0.24", "H -2.66 -2.04 -0.86", "O 0.95 -2.26 -4.73", "O 2.88 3.72 -2.44", "O -0.30 -3.39 -2.10", "O 2.94 -1.31 -2.98", "O 2.44 1.25 -3.99", "O 2.17 -3.68 -2.46", "O 0.39 3.99 -2.09", "O -0.26 2.12 -3.66", "O 3.22 1.13 -1.58", "Hf -1.62 0.59 -2.97", "O -1.10 -1.37 -3.53", "H 3.29 1.01 -0.63", "H 2.34 -6.85 -0.74", "O -3.20 -2.55 -1.48", "H 4.52 -1.36 -0.74", "O -2.70 2.39 -3.12", "O -3.48 -0.01 -2.53", "Hf 4.11 -3.08 -2.90", "Hf 1.64 5.47 -2.85", "O 2.40 -6.25 -1.48", "Hf 0.69 -5.30 -2.43", "Hf 4.22 0.28 -3.20", "Hf -2.10 -3.35 -3.16"]}, "run_times": ["the ground state of a slab in VASP, in PBEsol and then r²SCAN and then HSE06, with its answer to a field (131 atoms): 4,981 s on 16 vCPUs (AMD EPYC).", "a core hole of a slab in VASP, in PBEsol and then r²SCAN and then HSE06, 8 runs (131 atoms): 4,126 to 6,754 s each on 16 vCPUs (AMD EPYC, Intel Xeon)."]}